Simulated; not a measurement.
{"formula": "YSi2", "space_group": "P6/mmm", "property": "relaxed structure and ground state", "method": {"name": "PBE0", "program": "dft", "in_general": "The crystal is relaxed with density functional theory in a plane-wave PAW code, using PBE0, a hybrid functional with a quarter of exact exchange, with spin. DFT starts from a learned potential's guess (PET-MAD or PET-OMat) where that lies near the starting structure, and from the starting structure too where the guess goes far. A few collinear magnetic orders are tried wherever a moment survives, and the relaxation keeps the starting symmetry unless such an order lowers it. All this is at 0 K, for perfectly ordered crystals, without zero-point energy, spin–orbit coupling, a Hubbard U or long-range dispersion forces. Here r²SCAN relaxes each crystal first and searches its magnetic orders. PBE0 then relaxes it again on a coarser k-mesh, and its energy is corrected to the usual mesh by the change that r²SCAN shows between the two. In HSE06, where we tested it, that leaves an error of about 2 meV per atom in an insulator, and up to 20 in a metal. Where both functionals give a crystal no moments and a gap of over 0.15 eV, and r²SCAN shows that the coarser mesh displaces its structure, that is corrected in the same way.", "caveats": ["The real crystal lacks some of its Si. This is the ideal structure, with none missing."]}, "notes": ["PBE0 began from r²SCAN's result, and ran on a coarser k-mesh. Its energy is corrected to the usual mesh by the change that r²SCAN shows between the two, which in a metal leaves it uncertain by 5 to 20 meV per atom."], "structure": {"cell": {"a": 4.037, "c": 3.994}, "sites": [["Y", "1a", 0, 0, 0], ["Si", "2d", "1/3", "2/3", 0.5]], "relaxed_in": "PBE0", "starting_structure": "a calculated one from the Materials Project", "before_relaxation": {"space_group": "P6/mmm", "cell": {"a": 4.075, "c": 3.99}, "sites": [["Y", "1a", 0, 0, 0], ["Si", "2d", "1/3", "2/3", 0.5]]}}, "values": {"volume_Å3_per_atom": 18.8, "density_g_per_cm3": 4.27, "formation_energy_eV_per_atom": -0.497, "band_gap_eV": 0.0, "magnetic_order": "none"}, "notes_on_the_results": {"notes": ["Relaxed YSi₂: space group P6/mmm, 3 atoms in the primitive cell, 18.80 Å³ per atom, 4.27 g/cm³", "Neighbours: Y has 12 Si at 3.07 Å. Si has 3 Si at 2.33 Å and 6 Y at 3.07 Å. The shortest Y–Y distance is 3.99 Å.", "Formation energy: −0.497 eV per atom, from hcp Y (space group P6_3/mmc, ferromagnetic in the lowest state that our search found in PBE0, unlike the real metal) and Si (space group Fd-3m).", "Magnetism: no moments. No lower state with moments came from a search in r²SCAN.", "r²SCAN had relaxed the crystal to 19.10 Å³ per atom.", "Band gap (PBE0): none, so it is a metal."]}, "run_times": {"this_calculation": ["r²SCAN single point, 13 runs: from 3 s (3 atoms, 9×9×9 k-mesh, spin-polarised, light settings) to 8 s (6 atoms, 450 k-points, spin-polarised, light settings) on 4 vCPUs, summing to 56 s.", "r²SCAN relaxation, 2 runs (3 atoms): 5 s (810 k-points, 4 steps) and 15 s (4,352 k-points, 5 steps) on 4 vCPUs (Intel Xeon 6975P-C).", "PBE0 relaxation (3 atoms, 8×8×8 k-mesh, 5 steps): 50 s on 16 vCPUs (AMD EPYC).", "Together these used 18 vCPU-minutes."]}}